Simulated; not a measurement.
{"formula": "HfMoIr6", "space_group": "P4/mmm", "property": "Mössbauer parameters", "of": {"nucleus": "193Ir"}, "method": {"name": "r²SCAN", "program": "dft", "known_error": "These runs use's own PAW data, which differ from the ground state's."}, "notes": ["Spin–orbit coupling is left out, which can move the gradients at and beside Hf and Ir. In our tests it moved some heavy elements' by next to nothing, and Bi's in Bi₂Se₃ by over half."], "caution": "Some of these results are doubtful; see the notes after them.", "values": {"sites": {"Ir1": {"isomer_shift_mm_per_s": 0.5, "quadrupole_splitting_mm_per_s": -0.44, "Vzz_1e21_V_per_m2": -2.64, "asymmetry": 0.7, "Vzz_axis": "along c"}, "Ir2": {"isomer_shift_mm_per_s": 0.54, "quadrupole_splitting_mm_per_s": -0.42, "Vzz_1e21_V_per_m2": -2.73, "asymmetry": 0.12, "Vzz_axis": "at right angles to c"}}, "mean_isomer_shift_mm_per_s": 0.52}, "structure": {"cell": {"a": 5.529, "c": 3.89}, "sites": [["Hf", "1a", 0, 0, 0], ["Mo", "1c", 0.5, 0.5, 0], ["Ir", "2f", 0, 0.5, 0], ["Ir", "4k", 0.2577, 0.2577, 0.5]], "relaxed_in": "r²SCAN", "starting_structure": "a calculated one from the Alexandria database"}, "ground_state": {"method": "r²SCAN", "program": "dft", "energy_above_hull_meV_per_atom": 0, "magnetic_order": "none"}, "notes_on_the_results": {"notes": ["The parameters are for atoms at rest. Velocities are for the γ ray of 73 keV. The splitting has the sign of eQVzz, for the ground level's tabulated quadrupole moment Q of +751 mb (Stone, IAEA, INDC(NDS)-0833, 2021). A site's number counts its element's sites in the structure's order.", "At Ir1, a coarser mesh of k-points changes the quadrupole splitting by 0.05 mm/s.", "At Ir2, a coarser mesh of k-points changes the quadrupole splitting by 0.03 mm/s.", "By Löwdin's projections in the DFT code, Ir1's d orbitals hold 7.89 electrons, and dxy + dx²−y² − (dxz + dyz)/2 − dz² is +0.04, with z along the axis of Vzz; Ir2's d orbitals hold 7.88 electrons, and dxy + dx²−y² − (dxz + dyz)/2 − dz² is +0.03, with z along the axis of Vzz. These counts move charge from anions to cations, so they compare only between sites with like neighbours, and to about 0.03 electron. A positive imbalance makes Vzz more positive, but uneven p orbitals, which aren't counted, often outweigh it.", "The isomer shift is against Ir metal, from the density at the nucleus by a straight line that is fitted to the measured shifts of 7 sites. So few sites make the known error itself unsure, and five of them are complex ions, which we calculated in salts of our own choice."]}, "run_times": {"this_property": ["r²SCAN single point with electric field gradients (8 atoms, 3,328 k-points): 52 s on 4 vCPUs (Intel Xeon).", "r²SCAN single point with electric field gradients on a coarser k-mesh as a check (8 atoms, 1,568 k-points): 28 s on 4 vCPUs (Intel Xeon).", "r²SCAN single point (8 atoms, 784 k-points): 29 s on 4 vCPUs (AMD EPYC).", "Together these used 7.3 vCPU-minutes."]}}